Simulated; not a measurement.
{"formula": "Rb3CePu2O9", "space_group": "Cm", "property": "refractive index and optical absorption", "method": {"name": "r²SCAN by independent particles, moved to HSE06's gap, without excitons, local fields, phonons or spin–orbit coupling", "program": "dft", "known_error": "We have no test on magnets, and in our tests on 54 other crystals with direct gaps over 1.2 eV, it missed the refractive index measured below the gap by 3% on average."}, "notes": ["Spin–orbit coupling, which is left out, splits a partly filled f shell, and may change the gap and this spectrum markedly.", "The onsets share the error of HSE06's gap. We have no test on such magnets, and in our tests on four magnetic dioxides of actinides HSE06 missed the measured gap by 0.3 eV on average.", "Coordinates of k are in the reciprocal axes of the conventional cell.", "The remaining notes are on the crystal's structure and ground state.", "A partly filled 5f shell has several states in r²SCAN, and a calculation can end in one that is up to 0.1 eV per atom above the lowest, with another gap and another ranking of the magnetic orders. An order of the 5f electrons can distort a crystal far more here than it really does: in our tests it strained a cubic one by 3.5%.", "r²SCAN puts the filled 5f levels of plutonium too high and the empty ones too low, so the real gap may be much wider than r²SCAN's, as it was by 1.5 to 2 eV in our tests of three dioxides.", "With spin–orbit coupling a gap in r²SCAN is usually too narrow, so it needn't be nearer the real one than the gap without.", "r²SCAN can choose the wrong magnetic order, or give one to a crystal that really has none."], "caution": "Some of these results are doubtful; see the notes after them.", "structure": {"cell": {"a": 10.699, "b": 6.157, "c": 7.549, "beta": 90.11}, "sites": [["Rb", "2a", 0, 0, 0], ["Rb", "2a", 0.3322, 0, 0.6638], ["Rb", "2a", 0.6651, 0, 0.335], ["Ce", "2a", 0.0062, 0, 0.5011], ["Pu", "2a", 0.3311, 0, 0.1653], ["Pu", "2a", 0.6644, 0, 0.8342], ["O", "2a", 0.1612, 0, 0.3257], ["O", "2a", 0.5206, 0, 0.9897], ["O", "2a", 0.8084, 0, 0.6819], ["O", "4b", 0.0753, 0.2503, 0.6678], ["O", "4b", 0.26, 0.2309, 0.0096], ["O", "4b", 0.405, 0.231, 0.3169]], "relaxed_in": "r²SCAN", "starting_structure": "a calculated one from the Alexandria database"}, "values": {"refractive_index_at_long_wavelengths": 2.17, "electronic_permittivity": 4.71, "refractive_index_at_589_nm": 2.44, "refractive_index_at_589_nm_by_polarisation": {"at 33° from a": 2.2, "along b": 2.47, "at 34° from c": 2.63}, "birefringence_at_long_wavelengths": 0.141, "birefringence_at_589_nm": 0.426, "abbe_number": null, "onset_of_direct_absorption_at_1_per_μm_eV": 2.27, "onset_above_band_gap_eV": 0.01, "onset_of_direct_absorption_at_10_per_μm_eV": 2.29, "direct_absorption_at_589_nm_per_μm": 0, "efficiency_of_an_ideal_solar_cell_0.5_μm_thick_by_direct_absorption_percent": 17.0}, "ground_state": {"method": "r²SCAN", "program": "dft", "energy_above_hull_meV_per_atom": 51, "magnetic_order": "ferromagnetic", "kind_of_order_is_decided_in_this_method": false}, "notes_on_the_results": {"notes": ["Every transition is moved up by 1.55 eV, which makes the least direct gap 2.27 eV, as in HSE06. That is also its band gap, to within 0.02 eV.", "The transition across r²SCAN's least direct gap, at a point near k = (0.02, 0.45, −0.49), is weak: its Kane energy 2|p|²/m is 0.07 eV, as a mean over polarisations. No transition at that point up to 3.0 eV higher has a mean Kane energy of 1 eV. But absorption is strong just above that gap, so the transition across the least direct gap doesn't describe the edge.", "The polarisations' onsets lie close together: their spread, from where one reaches 1 per μm to where all do, is 0.04 eV.", "Up to 9 eV, the mean ε₂, smoothed by 0.1 eV, has peaks of 1.9 at 2.4 eV, 1.5 at 3.1 eV, 3.1 at 4.6 eV and 4.5 at 6.5 eV.", "The mean index doesn't rise from 656 nm to 486, where it is 2.33 and 2.21, so it has no Abbe number.", "Sunlight (AM1.5G) offers 9.6 mA/cm² above the band gap of 2.26 eV, of which a film 500 nm thick on a mirror, with no reflection at its front, absorbs 9.4. With only the radiative loss of a perfect absorber with that gap, a film's efficiency would be 17.0%. That is as uncertain as the absorption near the edge.", "The shift exceeds the gap that it corrects, so the strength of the absorption near the edge is uncertain. Where that absorption is strong, the index is uncertain too, even at long wavelengths. In a magnet one shift for all transitions is crude, and those within an ion's own shell, which colour many such crystals, are missing. With Pu, spin–orbit coupling could lower the edge by anything from almost nothing to about 1.2 eV, and no value from this spectrum is corrected for that. If p, d or f levels of Pu form a band edge, spin–orbit coupling mixes them, which can brighten a weak or forbidden transition, though not one that parity forbids. r²SCAN misplaces the f levels of Ce and Pu, so the transitions from or to them are unreliable.", "The remaining notes are on the crystal's structure and ground state.", "The crystal's relaxation began in space group P-3m1 with 15 atoms in the primitive cell, and didn't keep that symmetry.", "The ground state's moments on plutonium are the spins alone, without the orbital moments that spin–orbit coupling brings. The real moments on plutonium, and their order, may be quite different, or they may vanish."]}, "run_times": {"this_property": ["HSE06 single point with band energies (15 atoms, 36 k-points, bands at 7 k-points, spin-polarised): 9.0 min on 16 vCPUs (Intel Xeon).", "PBEsol+U single point, 2 runs (15 atoms, 16 k-points, spin-polarised): 38 to 71 s each on 4 vCPUs (Intel Xeon).", "PBEsol+U search for the lowest filling of the orbitals (15 atoms, 16 k-points, spin-polarised, light settings): 3.2 min on 4 vCPUs (Intel Xeon).", "HSE06 single point with band energies, with its SCF unconverged, 2 runs (15 atoms, 36 k-points, bands at 7 k-points, spin-polarised): 1.9 to 5.0 min each on 16 vCPUs (Intel Xeon).", "r²SCAN single point with independent-particle optics, 2 runs (15 atoms, 144 k-points, spin-polarised): 2.8 min (1 k-point for the optics, 57 empty bands) and 41 min (87 empty bands, k·p interpolation between the k-points) on 16 vCPUs (Intel Xeon).", "Together these used 16 vCPU-hours."]}}